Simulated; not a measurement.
{"formula": "Sr2CrSnO6", "space_group": "P4/mmm", "property": "refractive index and optical absorption", "method": {"name": "r²SCAN+U by independent particles, moved to HSE06's gap, without excitons, local fields, phonons or spin–orbit coupling", "program": "dft", "known_error": "We have no test on magnets, and in our tests on 54 other crystals with direct gaps over 1.2 eV, it missed the refractive index measured below the gap by 3% on average."}, "notes": ["The onsets share the error of HSE06's gap. In our tests on 44 magnetic insulators of 3d metals, HSE06 missed the measured gap, mostly an edge of absorption, by 0.7 eV on average, and was usually too wide.", "The remaining notes are on the crystal's structure and ground state.", "r²SCAN+U can choose the wrong magnetic order, or give one to a crystal that really has none."], "caution": "Some of these results are doubtful; see the notes after them.", "structure": {"cell": {"a": 3.964, "c": 7.849}, "sites": [["Sr", "2g", 0, 0, 0.2323], ["Cr", "1c", 0.5, 0.5, 0], ["Sn", "1d", 0.5, 0.5, 0.5], ["O", "2e", 0, 0.5, 0.5], ["O", "2f", 0, 0.5, 0], ["O", "2h", 0.5, 0.5, 0.2366]], "relaxed_in": "r²SCAN+U (U = 1 eV on Cr)", "starting_structure": "a calculated one from the Alexandria database"}, "values": {"refractive_index_at_long_wavelengths": 2.11, "electronic_permittivity": 4.47, "refractive_index_at_589_nm": 2.22, "refractive_index_at_589_nm_by_polarisation": {"across c": 2.18, "along c": 2.28}, "birefringence_at_long_wavelengths": 0.079, "birefringence_at_589_nm": 0.107, "abbe_number": null, "onset_of_direct_absorption_at_1_per_μm_eV": 2.56, "onset_above_band_gap_eV": 0.17, "onset_of_direct_absorption_at_10_per_μm_eV": 3.5, "direct_absorption_at_589_nm_per_μm": 0, "efficiency_of_an_ideal_solar_cell_0.5_μm_thick_by_direct_absorption_percent": 8.2}, "ground_state": {"method": "r²SCAN+U", "program": "dft", "energy_above_hull_meV_per_atom": 65, "magnetic_order": "antiferromagnetic"}, "notes_on_the_results": {"notes": ["Every transition is moved up by 1.69 eV, which makes the least direct gap 2.41 eV, as in HSE06. The band gap in HSE06 is 2.39 eV, and without phonons nothing is absorbed between the two.", "The transition across r²SCAN+U's least direct gap is forbidden or nearly so: its Kane energy 2|p|²/m is under 0.01 eV. No transition at that point up to 3.0 eV higher has a mean Kane energy of 1 eV.", "Some polarisation reaches 1 per μm at 2.52 eV, but from 2.75 to 2.90 eV none does, and only at 2.93 eV do they all. By axis, it is first reached at 2.93 eV across c and 2.54 eV along c. In between, the strongest absorption falls back to 0.08 per μm, at 2.84 eV.", "Up to 9 eV, the mean ε₂, smoothed by 0.1 eV, has peaks of 2.9 at 3.9 eV, 2.1 at 4.5 eV, 4.9 at 5.6 eV and 3.6 at 7.7 eV.", "The mean index rises by 0.1340 from 656 to 486 nm, for an Abbe number of 9.1, which doesn't count, since the crystal absorbs at or near those wavelengths.", "Sunlight (AM1.5G) offers 7.7 mA/cm² above the band gap of 2.39 eV, of which a film 500 nm thick on a mirror, with no reflection at its front, absorbs 4.3. With only the radiative loss of a perfect absorber with that gap, a film's efficiency would be 8.2%. That is as uncertain as the absorption near the edge.", "The shift exceeds the gap that it corrects, so the strength of the absorption near the edge is uncertain. Where that absorption is strong, the index is uncertain too, even at long wavelengths. In a magnet one shift for all transitions is crude, and those within an ion's own shell, which colour many such crystals, are missing.", "The order of its spins splits polarisations that the given structure makes alike, so the spread of the onsets is unsure, and the birefringence may owe something to that order.", "A weaker band lies below the main absorption, and the onset at 1 per μm may be either's.", "The remaining notes are on the crystal's structure and ground state.", "In our tests on oxides of tetravalent or pentavalent Cr, so narrow a gap in r²SCAN with a U was typically a quarter of HSE06's. So it may be several times too narrow, though the only one that we could set against measurement was too wide."]}, "run_times": {"this_property": ["HSE06 single point with band energies (20 atoms, 32 k-points, bands at 4 k-points, spin-polarised): 46 s on 16 vCPUs (AMD EPYC).", "r²SCAN+U single point with independent-particle optics (20 atoms, 147 k-points, 170 bands, k·p interpolation between the k-points, spin-polarised): 64 s on 16 vCPUs (AMD EPYC).", "r²SCAN+U single point with independent-particle optics (20 atoms, 147 k-points, 1 k-point for the optics, 56 empty bands, spin-polarised): 31 s on 16 vCPUs (AMD EPYC).", "Together these used 38 vCPU-minutes."]}}